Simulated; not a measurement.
{"material": "amorphous SiO₂/largely crystalline HfO₂ with an oxide layer of 75% Nd and 25% Sm", "family": "dipole layers between amorphous silica and largely crystalline hafnia", "design": {"dopant": "Sm", "codopant": "Nd", "share": 75}, "added_cations_1e14_per_cm2": {"Nd": 5.44, "Sm": 1.81}, "method": "Learned potentials made this structure. NEP89 quenched the two films, and PET-MAD relaxed them, and then, with every mass set to 25 u, melted the middle of the stack at 5000 K, held it at 3200 K for 4.5 ps, cooled it to 1400 K in 9 ps and then to 100 K, and relaxed it. r²SCAN in our DFT code at 500 eV (PAW, Γ point, dipole correction) then relaxed it for up to 12 steps, towards 0.12 eV/Å. Atoms tagged 0 stayed where the potentials put them, and those tagged 2 moved as one body. The undoped stacks' and crystalline oxides' values were calculated beforehand in our DFT code, with the same PAW files. A threshold shift is the vacuum step of a blank, which is the same stack with a layer of HfO₂, less this stack's. The learned potential is poor for open 4f shells, so it melted La in place of Nd, and only the DFT relaxation tells the two apart. There Nd is trivalent, with its 4f electrons held in the core, so their levels are left out of the gap. The learned potential is poor for open 4f shells, so it melted Y in place of Sm, and only the DFT relaxation tells the two apart. There Sm is trivalent, with its 4f electrons held in the core, so their levels are left out of the gap.", "check_against_measurements": "This method missed its check: for six elements, differences between mean shifts were 0.32 V off, where 0.25 was allowed and predicting no change gives 0.44. That supports a large change's direction, and not its size. The other quantities are unchecked. No measured shift was compared for Nd. No measured shift was compared for Sm.", "limits": "There is no silicon channel, gate metal or fixed charge, and the layer was put at the interface by hand. The potentials have no explicit long-range electrostatics. PET-MAD's energies favour large dipoles more than r²SCAN's do, so it probably exaggerates differences between layers. The slab's free faces can set its gap. The melt's height is fixed by an assumed volume for each oxide, which the added thickness mostly repeats.", "note": "This is one small glass. Its step scatters from glass to glass by 0.6 to 1.2 V, depending on the layer, so only the mean of many is a prediction. A state's shares are as our DFT code divides it among the atoms, and another division would give other shares.", "caution": "Some of these results are doubtful; see the notes after them.", "zero_of_the_shifts": "The blank only adds HfO₂ to HfO₂, which should shift nothing, yet its vacuum step lies 0.26 ± 0.05 V from that of the stack with no layer, for an unknown cause. So the zero of these shifts is unsure by about that much, and those from the blank were mostly more negative than the measured ones.", "threshold_shift_of_all_cells_V": {"mean": -0.48, "standard_error": 0.07, "cells": 128, "mean_from_the_stack_with_no_layer": -0.215}, "r2SCAN": {"vacuum_step_hafnia_less_silica_eV": -0.824, "slab_gap_eV": 3.738, "highest_filled_state_shares": {"O": 0.94, "Si": 0.0, "Hf": 0.06, "Sm": 0.0, "Nd": 0.0}, "lowest_empty_state_shares": {"O": 0.47, "Si": 0.01, "Hf": 0.39, "Sm": 0.0, "Nd": 0.13}, "threshold_shift_V": -0.851, "largest_force_left_eV_per_angstrom": 1.111, "dopants": {"Nd": {"effective_coordination_number": 4.97, "oxygen_bond_angstrom": 2.367, "share_of_its_oxygens_on_Si": 0.52, "share_of_its_oxygens_on_Hf": 0.62}, "Sm": {"effective_coordination_number": 5.56, "oxygen_bond_angstrom": 2.369, "share_of_its_oxygens_on_Si": 0.58, "share_of_its_oxygens_on_Hf": 0.58}}, "Si_O_Si_bridges": 36, "oxygens_on_one_Si": 24, "O_O_bonds": 0}, "structure_from_the_learned_potentials": {"cell_angstrom": [10.5, 10.5, 30.0], "elements": "O O O Si O O O Si Si Si O O O O Si O O O O O O O O O O Si Si O O O Si Si O Si O O Si O O O Si Si Si O Si O O Si O O O O O O O O Si O Si O O Si Si O Si O Si Si O Si O O O Hf O O Hf O O Hf O O O Hf O O Hf Hf Hf O O Hf Hf O O O Hf Hf O O O O O O O Hf O Hf Hf Hf O O O O O O O Hf O O Hf O O Hf O Hf O O O Hf Hf O Hf O O O O O O O O Hf Hf O Sm O Nd Nd O Nd O O Nd O O Sm O O O O O Nd O Nd", "tags": "10011101101011011000001010011010111000100000101001110010001011000011011122122111111212222111221121222212211112121222111122112111111121211222212111111111111111111111", "positions_angstrom": [[0.759, 10.161, 12.185], [8.244, 7.063, 5.431], [1.873, 1.411, 7.25], [1.653, 6.039, 11.97], [3.95, 0.554, 13.884], [2.317, 6.236, 10.442], [1.326, 9.439, 7.519], [7.496, 2.795, 12.794], [0.245, 2.976, 9.646], [7.905, 9.722, 8.727], [4.15, 2.901, 13.281], [9.821, 8.393, 6.709], [7.665, 5.893, 9.767], [6.37, 3.326, 11.756], [4.308, 3.884, 6.64], [0.094, 6.446, 11.874], [4.09, 3.939, 10.807], [9.495, 9.501, 9.056], [7.973, 9.884, 5.516], [5.726, 4.216, 5.916], [7.394, 2.097, 5.783], [3.8, 10.243, 7.745], [2.407, 7.025, 13.07], [7.485, 3.846, 7.833], [8.979, 3.465, 12.925], [7.238, 3.66, 6.22], [0.405, 1.994, 7.0], [1.332, 9.85, 15.598], [4.864, 5.287, 13.033], [1.698, 5.361, 7.986], [3.01, 1.679, 13.167], [2.68, 9.256, 8.367], [1.819, 3.455, 9.518], [1.524, 0.429, 10.994], [7.858, 1.235, 12.522], [7.784, 0.582, 7.846], [1.443, 4.853, 6.456], [3.001, 4.612, 5.945], [2.803, 8.846, 19.335], [8.394, 4.509, 5.441], [8.338, 4.94, 8.691], [3.43, 1.327, 7.64], [1.965, 6.646, 8.925], [0.536, 7.417, 8.982], [6.849, 7.38, 14.039], [4.382, 4.26, 8.243], [9.608, 4.16, 9.676], [0.031, 8.687, 8.112], [7.431, 8.528, 7.688], [2.145, 9.933, 9.835], [0.412, 1.718, 10.769], [6.239, 0.132, 14.952], [0.649, 3.451, 6.363], [0.347, 5.81, 5.652], [7.22, 9.563, 10.182], [4.195, 2.248, 6.552], [9.213, 5.822, 5.968], [9.158, 5.789, 7.594], [4.919, 3.975, 12.169], [9.852, 1.128, 6.12], [6.78, 7.424, 15.695], [0.394, 6.67, 16.149], [8.248, 0.815, 6.292], [3.086, 7.684, 8.307], [8.273, 8.459, 6.273], [10.147, 2.132, 8.395], [9.668, 5.764, 18.99], [3.477, 3.464, 9.425], [3.798, 1.894, 9.112], [10.238, 9.446, 15.848], [1.949, 4.6, 12.628], [9.472, 0.044, 14.996], [9.227, 1.065, 22.293], [5.304, 9.902, 22.994], [4.871, 1.073, 18.726], [4.03, 2.759, 24.191], [5.503, 6.222, 22.681], [10.213, 9.421, 17.504], [9.642, 7.921, 21.905], [2.075, 4.478, 20.468], [3.801, 2.473, 16.27], [6.361, 4.345, 18.662], [1.623, 1.966, 13.949], [2.923, 7.785, 23.938], [7.645, 5.985, 13.688], [1.135, 4.435, 22.498], [5.397, 2.689, 22.651], [7.857, 1.022, 23.829], [0.466, 6.431, 22.481], [3.034, 3.111, 19.122], [5.77, 2.617, 20.569], [6.396, 0.623, 19.968], [2.683, 4.438, 23.801], [3.484, 9.74, 24.386], [8.876, 3.804, 21.902], [2.243, 6.338, 21.459], [0.065, 2.633, 22.758], [9.307, 0.068, 18.968], [6.102, 8.171, 23.483], [6.952, 6.01, 24.178], [3.889, 4.342, 22.155], [6.418, 4.408, 22.274], [10.482, 6.145, 17.625], [8.817, 9.543, 23.791], [1.229, 8.38, 23.028], [8.35, 2.968, 17.334], [0.19, 5.586, 20.235], [6.979, 7.916, 20.071], [7.476, 3.736, 20.352], [8.078, 7.644, 23.353], [9.856, 1.666, 17.812], [9.226, 2.692, 24.311], [8.009, 1.953, 19.544], [1.552, 2.768, 24.363], [1.654, 6.194, 24.242], [1.207, 0.776, 22.823], [1.131, 2.632, 20.864], [6.35, 5.894, 17.235], [0.303, 10.281, 20.292], [4.796, 4.993, 16.56], [10.314, 9.872, 22.23], [3.957, 7.812, 22.28], [5.377, 6.559, 20.571], [3.544, 7.234, 20.251], [6.241, 0.079, 24.569], [8.924, 4.667, 14.626], [7.393, 6.825, 21.705], [0.241, 5.429, 15.104], [5.564, 9.442, 20.797], [4.716, 3.03, 18.068], [5.44, 1.888, 15.149], [7.765, 8.419, 13.092], [7.989, 4.336, 23.676], [8.985, 4.257, 18.856], [6.52, 0.961, 22.264], [8.396, 6.76, 19.101], [9.96, 7.868, 15.511], [6.751, 2.775, 24.159], [9.382, 6.068, 23.689], [3.907, 0.963, 22.315], [4.108, 6.05, 24.2], [2.249, 9.089, 17.468], [2.782, 1.158, 23.962], [2.054, 0.506, 17.911], [10.033, 1.206, 13.235], [1.919, 7.239, 16.207], [2.518, 0.915, 20.151], [1.248, 1.899, 16.426], [3.006, 5.716, 19.155], [3.147, 5.15, 14.503], [8.119, 9.668, 20.45], [2.838, 1.2, 11.629], [3.061, 8.82, 14.22], [5.363, 8.016, 13.627], [6.815, 3.053, 14.249], [6.076, 9.317, 16.745], [3.904, 9.143, 16.449], [5.954, 7.615, 18.258], [6.466, 2.32, 16.85], [9.489, 2.955, 15.63], [7.939, 4.866, 16.383], [8.78, 7.32, 11.123], [7.332, 10.262, 18.212], [6.302, 10.002, 12.451]]}, "structure_after_r2SCAN": {"cell_angstrom": [10.5, 10.5, 30.0], "elements": "O O O Si O O O Si Si Si O O O O Si O O O O O O O O O O Si Si O O O Si Si O Si O O Si O O O Si Si Si O Si O O Si O O O O O O O O Si O Si O O Si Si O Si O Si Si O Si O O O Hf O O Hf O O Hf O O O Hf O O Hf Hf Hf O O Hf Hf O O O Hf Hf O O O O O O O Hf O Hf Hf Hf O O O O O O O Hf O O Hf O O Hf O Hf O O O Hf Hf O Hf O O O O O O O O Hf Hf O Sm O Nd Nd O Nd O O Nd O O Sm O O O O O Nd O Nd", "tags": "10011101101011011000001010011010111000100000101001110010001011000011011122122111111212222111221121222212211112121222111122112111111121211222212111111111111111111111", "positions_angstrom": [[1.31, 10.262, 12.272], [8.244, 7.063, 5.431], [1.873, 1.411, 7.25], [1.982, 5.972, 12.089], [4.417, 0.329, 12.866], [2.221, 6.163, 10.435], [1.326, 9.439, 7.519], [8.057, 2.932, 12.426], [0.272, 2.967, 9.649], [7.905, 9.722, 8.727], [4.813, 2.856, 13.008], [9.821, 8.393, 6.709], [7.718, 5.886, 9.8], [6.87, 3.345, 11.376], [4.308, 3.884, 6.64], [0.342, 6.039, 12.366], [4.349, 3.932, 10.701], [9.495, 9.501, 9.056], [7.973, 9.884, 5.516], [5.726, 4.216, 5.916], [7.394, 2.097, 5.783], [3.8, 10.243, 7.745], [2.746, 7.229, 12.805], [7.485, 3.846, 7.833], [9.552, 3.587, 12.449], [7.238, 3.66, 6.22], [0.405, 1.994, 7.0], [1.52, 10.084, 15.219], [5.548, 5.357, 12.608], [1.698, 5.361, 7.986], [3.565, 1.745, 12.827], [2.68, 9.256, 8.367], [1.849, 3.487, 9.556], [1.732, 0.571, 10.948], [8.329, 1.329, 12.369], [7.784, 0.582, 7.846], [1.443, 4.853, 6.456], [3.001, 4.612, 5.945], [3.464, 9.064, 18.845], [8.394, 4.509, 5.441], [8.338, 4.94, 8.691], [3.43, 1.327, 7.64], [1.965, 6.646, 8.925], [0.536, 7.417, 8.982], [7.406, 7.547, 13.787], [4.382, 4.26, 8.243], [9.658, 4.19, 9.646], [0.031, 8.687, 8.112], [7.431, 8.528, 7.688], [2.237, 9.968, 9.828], [0.461, 1.655, 10.711], [6.514, 0.603, 14.578], [0.649, 3.451, 6.363], [0.347, 5.81, 5.652], [7.121, 9.693, 10.101], [4.195, 2.248, 6.552], [9.213, 5.822, 5.968], [9.158, 5.789, 7.594], [5.439, 3.995, 11.861], [9.852, 1.128, 6.12], [7.69, 7.762, 15.394], [1.134, 6.783, 15.869], [8.248, 0.815, 6.292], [3.086, 7.684, 8.307], [8.273, 8.459, 6.273], [10.147, 2.132, 8.395], [10.342, 5.933, 18.606], [3.517, 3.456, 9.44], [3.798, 1.894, 9.112], [10.557, 9.438, 15.621], [2.625, 4.686, 12.76], [9.446, -0.158, 14.916], [9.877, 1.228, 21.814], [5.953, 10.065, 22.514], [5.558, 1.113, 18.304], [4.68, 2.922, 23.712], [6.152, 6.386, 22.202], [10.753, 9.445, 17.258], [10.282, 8.095, 21.427], [2.763, 4.629, 20.063], [4.523, 2.901, 16.123], [7.096, 4.582, 18.232], [2.417, 1.903, 13.964], [3.573, 7.948, 23.458], [8.244, 6.178, 13.321], [1.785, 4.598, 22.019], [6.046, 2.852, 22.172], [8.507, 1.186, 23.35], [1.115, 6.595, 22.002], [3.768, 3.214, 18.872], [6.436, 2.795, 20.016], [7.129, 0.736, 19.551], [3.333, 4.601, 23.321], [4.134, 9.903, 23.907], [9.55, 3.979, 21.448], [2.914, 6.511, 20.985], [0.714, 2.797, 22.279], [9.978, 0.351, 18.539], [6.752, 8.334, 23.004], [7.601, 6.173, 23.699], [4.539, 4.506, 21.676], [7.067, 4.571, 21.795], [11.286, 6.381, 17.389], [9.467, 9.707, 23.312], [1.878, 8.543, 22.549], [9.126, 3.265, 16.738], [0.775, 5.767, 19.905], [7.63, 8.072, 19.616], [8.225, 3.891, 19.874], [8.728, 7.807, 22.873], [10.51, 1.891, 17.259], [9.876, 2.856, 23.831], [8.762, 2.091, 19.238], [2.202, 2.931, 23.884], [2.303, 6.357, 23.763], [1.857, 0.94, 22.343], [1.724, 2.808, 20.373], [7.288, 6.192, 16.807], [0.98, 10.477, 19.838], [5.815, 5.511, 15.816], [10.964, 10.036, 21.75], [4.606, 7.976, 21.8], [6.003, 6.729, 20.098], [4.18, 7.404, 19.736], [6.89, 0.243, 24.09], [9.847, 4.967, 13.997], [8.047, 6.965, 21.226], [1.143, 5.429, 14.997], [6.269, 9.578, 20.374], [5.524, 3.102, 17.981], [6.121, 2.44, 14.941], [8.149, 8.557, 12.69], [8.639, 4.499, 23.197], [9.753, 4.394, 18.391], [7.17, 1.124, 21.785], [8.987, 6.827, 18.594], [10.534, 7.837, 15.23], [7.4, 2.938, 23.68], [10.031, 6.232, 23.209], [4.556, 1.126, 21.836], [4.758, 6.214, 23.721], [2.732, 9.428, 17.046], [3.432, 1.322, 23.482], [2.567, 0.835, 17.515], [10.43, 1.253, 13.433], [2.572, 7.543, 15.85], [3.115, 1.057, 19.745], [2.1, 2.535, 16.188], [3.611, 5.844, 18.678], [4.136, 5.802, 14.238], [8.806, 9.827, 19.986], [2.88, 1.662, 11.353], [3.055, 9.2, 13.798], [5.817, 7.997, 13.626], [7.497, 3.414, 13.882], [6.526, 9.639, 16.322], [4.269, 9.572, 15.896], [6.613, 7.839, 17.834], [7.236, 2.587, 16.563], [10.261, 3.11, 15.008], [8.874, 5.134, 15.862], [9.062, 7.01, 11.175], [8.008, 10.498, 17.791], [6.601, 10.204, 12.306]]}, "notes_on_the_results": {"known_limit": "Where our DFT code holds a lanthanide's 4f shell in the core, it uses pslibrary's PAW files with an added f projector. That projector was set by agreement with VASP, so a repeat in VASP isn't wholly independent. "}, "run_times": ["melt and quench of 2 cells with the learned potential PET-MAD, 64 runs (164 atoms): 2,916 to 4,838 s each on 4 vCPUs (AMD EPYC, Intel Xeon).", "r²SCAN relaxation in our DFT code, 128 runs (164 atoms): 154 to 1,115 s each on 16 vCPUs (AMD EPYC, Intel Xeon).", "HSE06 single point in our DFT code, 4 runs (164 atoms): 474 to 1,267 s each on 16 vCPUs (AMD EPYC, Intel Xeon)."]}